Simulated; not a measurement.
{"formula": "Bi3AsS6", "space_group": "Cmc2_1", "property": "surface energy and band edges", "of": {"face": "(1 3 0)", "termination": "S, with 2 S at 1.62 Å, Bi at 1.88 Å, Bi at 2.03 Å, S at 2.33 Å and S at 2.92 Å beneath it as cut"}, "method": {"name": "r²SCAN+rVV10 on a slab", "program": "dft"}, "notes": ["The cut isn't flat, but goes round some atoms.", "The cut breaks 8.2 Bi–S (2.74 to 2.94 Å) bonds per nm², besides 3.3 Bi–S (3.12 Å) and 1.6 As–S (2.82 Å) contacts, for the two new faces together.", "The slab is bare and stoichiometric. A learned potential (PET-OMat) chose its cut and starting positions, from which r²SCAN+rVV10 relaxed it, with its middle held.", "The values leave out spin–orbit coupling.", "The remaining notes are on the crystal's structure and ground state.", "Without spin–orbit coupling, the gap in r²SCAN+rVV10 of a compound of Pb, Bi or Po can be far wider than the real one, as it is in PbTe and Bi₂Te₃.", "With spin–orbit coupling a gap in r²SCAN+rVV10 is usually too narrow, so it needn't be nearer the real one than the gap without."], "caution": "Some of these results are doubtful; see the notes after them.", "values": {"surface_energy_J_per_m2": null, "ionisation_energy_eV": null, "electron_affinity_eV": null}, "structure": {"cell": {"a": 10.864, "b": 13.618, "c": 6.904}, "sites": [["Bi", "4a", 0, 0.1069, 0], ["Bi", "8b", 0.192, 0.3888, 0.025], ["As", "4a", 0, 0.3324, 0.5966], ["S", "4a", 0, 0.2688, 0.2079], ["S", "4a", 0, 0.4721, 0.8176], ["S", "8b", 0.1556, 0.2451, 0.7356], ["S", "8b", 0.169, 0.0266, 0.2393]], "relaxed_in": "r²SCAN+rVV10", "starting_structure": "a calculated one from the Alexandria database", "slab": {"atoms": 60, "thickness_A": 12.6, "surface_cell": {"a": 6.9, "b": 17.66, "gamma": 90.0}}}, "ground_state": {"method": "r²SCAN+rVV10", "program": "dft", "energy_above_hull_meV_per_atom": 89, "magnetic_order": "none"}, "notes_on_the_results": {"notes": ["More than 3.5 Å below the face, neighbouring atoms move 0.5 Å against each other as the slab relaxes, so it may no longer be a piece of this crystal. So its figures are unreliable, and none is given as a value."], "on_the_method": {"known_error": "None applies, since it gives no value."}}, "run_times": {"this_property": ["The learned potential PET-OMat, first guess at the structure, which DFT may not use (20 atoms): 11 s on 4 vCPUs (Intel Xeon).", "The learned potential PET-OMat, screening and relaxations of candidate slabs, 3 runs (at most 128 atoms): from 2.2 min (1 face) to 10 min (13 faces) on 16 vCPUs (AMD EPYC), summing to 15 min.", "r²SCAN+rVV10 relaxation in a fixed cell, 8 runs (cell with vacuum): from 28 s (40 atoms, 6 k-points, 7 steps) to 76 s (100 atoms, 3 k-points, 8 steps) on 16 vCPUs, summing to 5.8 min.", "r²SCAN+rVV10 single point, 10 runs (cell with vacuum): from 16 s (40 atoms, 4 k-points) to 46 s (100 atoms, 6 k-points) on 16 vCPUs, summing to 4.2 min.", "r²SCAN+rVV10 single point, 3 runs (20 atoms): from 24 s (3×3×3 k-mesh) to 31 s (30 k-points) on 4 vCPUs (Intel Xeon), summing to 86 s.", "r²SCAN+rVV10 single point with band energies, 3 runs (cell with vacuum): from 40 s (60 atoms, 9 k-points, bands at 16 k-points) to 4.4 min (100 atoms, 6 k-points, bands at 14 k-points) on 16 vCPUs, summing to 5.9 min.", "r²SCAN+rVV10 single point with band energies, 2 runs (20 atoms, bands at 1 k-point): 22 s (3×3×3 k-mesh) and 28 s (36 k-points) on 4 vCPUs (Intel Xeon).", "HSE06 single point with band energies (20 atoms, 36 k-points, bands at 4 k-points): 51 s on 32 vCPUs (Intel Xeon).", "HSE06 single point, 2 runs (cell with vacuum): 80 s (40 atoms, 4 k-points) and 2.9 min (60 atoms, 2 k-points) on 16 vCPUs (Intel Xeon).", "Together these used 9.9 vCPU-hours.", "These runs were for 5 cuts of its faces together."]}}